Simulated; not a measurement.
{"formula": "CaYAgTe3", "space_group": "P2_1/m", "property": "orbital make-up of the electronic states", "method": {"name": "r²SCAN+rVV10, with Löwdin's projections of the states", "program": "our DFT code", "known_error": "In our tests on 61 crystals, our DFT code and VASP agreed within 0.05 eV on a centre and 1 point on a share nine times in ten, but another choice of orbitals often changes a share by 10 to 60% of itself, and typically moves a centre by 0.1 eV, or by 0.3 for an early metal's d and 0.7 for a metal's p."}, "notes": ["Our DFT code projects the states on free atoms' orbitals, made orthogonal by Löwdin's method, and our own script averages over energy, so counts and shares are approximate.", "A shell's centre is the mean energy of the middle 80% of its filled states, over all its element's atoms, and its marks are the means around their 10% and 90% points. Its count includes its share of the bonds, so a formally empty shell has one too.", "Energies are from the valence-band top, and states are counted down to −12 eV, or −17 for Y 4d, Te 5s and Te 5p. A shell may have gaps between its marks, so its centre is a mean and needn't be a level. Weight in a distant band can pull a mark far out, and the centre too.", "The shares of the highest filled and the lowest empty state are means over any states that are degenerate with them. Those within 0.3 eV can differ, since a flatter band nearby can outweigh that state.", "The rest of the states lies in shells that aren't named, such as most elements' outer s, or in no orbital, as between the atoms. Most metals' empty p shells aren't projected on, so their neighbours' counts and shares take in part of that weight.", "The empty d shell of Ca is projected on for the shares, and not for the counts.", "The d shells of Ca and Y are wide enough to take in part of the neighbours' states, so their weight in the filled states can be too high.", "These states are calculated without spin–orbit coupling, which would split Te 5p.", "The remaining notes are on the crystal's structure and ground state.", "r²SCAN+rVV10 puts Cu's and Ag's filled d levels too high, so such a compound's gap is typically 0.6 to 1.1 eV too narrow, and can close.", "With spin–orbit coupling a gap in r²SCAN+rVV10 is usually too narrow, so it needn't be nearer the real one than the gap without."], "structure": {"cell": {"a": 8.441, "b": 4.288, "c": 10.131, "beta": 103.37}, "sites": [["Ag", "2e", 0.0823, 0.25, 0.0829], ["Ca", "2e", 0.2095, 0.25, 0.7746], ["Y", "2e", 0.6811, 0.25, 0.6708], ["Te", "2e", 0.0704, 0.25, 0.356], ["Te", "2e", 0.5839, 0.25, 0.3526], ["Te", "2e", 0.7216, 0.25, 0.9793]], "relaxed_in": "r²SCAN+rVV10", "starting_structure": "a calculated one from the Alexandria database"}, "values": {"filled_shells": {"Ag 4d": {"electrons_per_atom": 9.9, "centre_eV": -4.45, "lower_mark_eV": -5.1, "upper_mark_eV": -2.8}, "Y 4d": {"electrons_per_atom": 1.9, "centre_eV": null, "lower_mark_eV": null, "upper_mark_eV": -1.2}, "Te 5s": {"electrons_per_atom": 1.8, "centre_eV": -10.89, "lower_mark_eV": -11.3, "upper_mark_eV": -9.1}, "Te 5p": {"electrons_per_atom": 4.9, "centre_eV": -2.35, "lower_mark_eV": -4.3, "upper_mark_eV": -0.9}}, "shares_within_0.3_eV_of_the_valence_band_top_percent": {"Te 5p": 79, "Ag 4d": 10, "Ca 3d": 5, "Y 4d": 4, "the rest": 2}, "shares_within_0.3_eV_of_the_conduction_band_bottom_percent": {"Y 4d": 63, "Ca 3d": 19, "Te 5p": 8, "Ag 4d": 1, "the rest": 8}, "shares_of_the_highest_filled_state_percent": {"Te 5p": 82, "Ag 4d": 12, "Ca 3d": 3, "Y 4d": 2, "the rest": 1}, "shares_of_the_lowest_empty_state_percent": {"Y 4d": 63, "Ca 3d": 22, "Te 5p": 5, "Ag 4d": 1, "the rest": 9}}, "ground_state": {"method": "r²SCAN+rVV10", "program": "our DFT code", "energy_above_hull_meV_per_atom": 6, "magnetic_order": "none"}, "notes_on_the_results": {"notes": ["Part of Y 4d lies far down, among the s bands, which pull its lower mark down to −9.2 eV, and can pull its centre too, which comes out at −2.95 eV, so neither is given as a value."]}, "run_times": {"this_property": ["Our DFT code, r²SCAN+rVV10 single point with density of states, 2 runs (12 atoms, 84 k-points, 546-point k-mesh for the density of states): 41 to 43 s each on 16 vCPUs (AMD EPYC).", "Of these, the runs added for the analysis of the shells (methods run: r²SCAN+rVV10) used 11 vCPU-minutes.", "Of these, the runs added for the analysis of the band edges (methods run: r²SCAN+rVV10) used 11 vCPU-minutes.", "A calculation may also rest on runs that weren't added for it."]}}